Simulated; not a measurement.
{"formula": "Mn2VO6", "space_group": "P4_2/mnm", "property": "lattice thermal conductivity", "of": {"temperature_K": 600}, "method": {"name": "the phonons' Boltzmann equation with three-phonon, four-phonon and isotope scattering but none by spins, and wave-like tunnelling between branches, on forces from r²SCAN+U", "program": "The DFT code, phono3py 4.13 and FourPhonon 1.3, with our own scripts for the force constants", "known_error": "In our test of r²SCAN near 300 K on 44 crystals that are bonded in three dimensions, it lay typically 13% above single crystals' measured values and 50% above polycrystals', and one in ten was off by a factor of 2. None of those was a metal or a magnet, or held hydrogen."}, "notes": ["The conductivity is a mean over directions, for the perfect lattice as it is at 0 K, whether or not that survives to this temperature.", "The force constants were fitted to the forces in 66 randomly displaced supercells, without the long-range forces of Born charges, for which the crystal's gap in r²SCAN+U is too narrow.", "The forces are those of the ferromagnetic state that was calculated, at 0 K. Heat that the spins carry is left out, and so is their scattering of phonons. That scattering would lower the lattice's part, above all where the spins are disordered. In our test at 300 K, MnF₂, MnO and MnTe, and NiO and Fe₂O₃ with a U, came out at 0.7 to 1.4 times their measured conductivities, but Cr₂O₃ at 3.4 times.", "The strongest bonds set the cubic forces' share, which says little of a loosely held atom.", "The carriers' medians are weighted by the heat that each mode carries, and that of the free path needn't be the product of the other two. These medians follow whichever modes still carry the heat, so more scattering can raise them.", "Branches are counted from the lowest at each wavevector.", "The phonons' mesh has 405 wavevectors, and a listed mode's share of the heat is that of all its equivalent wavevectors together. The modes nearest Γ also stand for the longer waves that the mesh misses, so their shares, and those of the lowest frequencies, depend on the mesh.", "Tunnelling between branches is in the conductivity, and is left out of the shares of the heat and of the medians.", "The crystal is taken as perfectly ordered, and any mixing of its elements on one kind of site, as in a solid solution, would usually lower the conductivity, and greatly if their masses differ widely.", "An element's sites are numbered in the order in which the structure lists them.", "The heat capacity and the diffusivity too are the vibrations' alone.", "Wavevectors q are in the reciprocal axes of the conventional cell.", "The remaining notes are on the crystal's structure and ground state.", "In our tests on oxides, the gap in r²SCAN with a U missed measured ones by 0.5 eV on average, and was about as often too wide as too narrow.", "r²SCAN+U can choose the wrong magnetic order, or give one to a crystal that really has none."], "caution": "The crystal's structure or ground state is in some doubt; see the notes after the results.", "structure": {"cell": {"a": 4.432, "c": 8.703}, "sites": [["Mn", "4e", 0, 0, 0.3331], ["V", "2a", 0, 0, 0], ["O", "4f", 0.305, 0.305, 0], ["O", "8j", 0.3051, 0.3051, 0.3328]], "relaxed_in": "r²SCAN+U (U = 1.7 eV on Mn and 1 eV on V)", "starting_structure": "a calculated one from the Alexandria database"}, "values": {"conductivity_W_per_m_K": 12, "conductivity_by_axis_W_per_m_K": {"a": 9.7, "b": 9.7, "c": 17}, "isotopically_pure_conductivity_W_per_m_K": 12, "conductivity_in_100_nm_grains_W_per_m_K": 8.9, "conductivity_by_axis_within_one_100_nm_grain_W_per_m_K": {"a": 7.3, "b": 7.3, "c": 12}, "frequency_below_which_heat_is_carried_in_100_nm_grains_cm-1": {"50%": 158, "90%": 340}, "percent_of_heat_by_the_lowest_three_branches_in_100_nm_grains": 50, "lattice_thermal_diffusivity_mm2_per_s": 3.0, "isochoric_heat_capacity_MJ_per_m3_K": 3.97, "heat_carriers": {"median_free_path_nm": 21, "median_speed_km_per_s": 4.9, "median_lifetime_ps": 3.7, "percent_of_heat_capacity_that_carries_half_the_heat": 1.0}, "frequency_below_which_heat_is_carried_cm-1": {"50%": 126, "90%": 310}, "percent_of_heat_by_frequency_cm-1": {"0 to 50": 11, "50 to 100": 25, "100 to 150": 22, "150 to 200": 14, "200 to 250": 10, "250 to 300": 7, "300 to 350": 4, "350 to 400": 2, "over 400": 4}, "percent_of_heat_by_branch": {"1": 29, "2": 14, "3": 18, "4": 2, "5": 5, "6": 3, "7 to 54": 28}, "modes_that_carry_the_most_heat": [{"branch": 1, "at": "q = (1/9, 0, 0)", "equivalent_wavevectors": 4, "frequency_cm-1": 45, "speed_km_per_s": 5.3, "lifetime_ps": 44, "percent_of_heat": 5.1}, {"branch": 3, "at": "q = (0, 0, 1/5)", "equivalent_wavevectors": 2, "frequency_cm-1": 76, "speed_km_per_s": 9.8, "lifetime_ps": 27, "percent_of_heat": 4.8}, {"branch": 3, "at": "q = (1/9, 0, 1/5)", "equivalent_wavevectors": 8, "frequency_cm-1": 104, "speed_km_per_s": 9.3, "lifetime_ps": 8.1, "percent_of_heat": 4.7}, {"branch": 1, "at": "q = (1/9, 1/9, 1/5)", "equivalent_wavevectors": 8, "frequency_cm-1": 58, "speed_km_per_s": 4.5, "lifetime_ps": 20, "percent_of_heat": 2.5}, {"branch": 1, "at": "q = (1/9, 0, 1/5)", "equivalent_wavevectors": 8, "frequency_cm-1": 53, "speed_km_per_s": 4.6, "lifetime_ps": 16, "percent_of_heat": 2.2}, {"branch": 3, "at": "q = (1/9, 0, 0)", "equivalent_wavevectors": 4, "frequency_cm-1": 64, "speed_km_per_s": 7.5, "lifetime_ps": 9.5, "percent_of_heat": 2.2}, {"branch": 1, "at": "q = (0, 0, 1/5)", "equivalent_wavevectors": 2, "frequency_cm-1": 42, "speed_km_per_s": 5.4, "lifetime_ps": 40, "percent_of_heat": 2.2}, {"branch": 2, "at": "q = (0, 0, 1/5)", "equivalent_wavevectors": 2, "frequency_cm-1": 42, "speed_km_per_s": 5.4, "lifetime_ps": 40, "percent_of_heat": 2.2}], "heat_capacity_weighted_anharmonic_linewidth_percent_of_frequency": 2.3, "cubic_forces_at_classical_thermal_displacements_percent_of_harmonic": 19, "four_phonon_percent_of_heat_carrying_phonons_scattering": 9, "tunnelling_percent_of_conductivity": 8}, "ground_state": {"method": "r²SCAN+U", "program": "dft", "energy_above_hull_meV_per_atom": 16, "magnetic_order": "ferromagnetic"}, "notes_on_the_results": {"notes": ["The conductivity would be 9% higher without four-phonon scattering, and unchanged in the relaxation-time approximation.", "Our own correction for the longest sound waves, which phono3py's mesh samples poorly, gives 12% of the conductivity.", "The grains' walls are taken to scatter every phonon. The conductivity in grains includes 0.97 W/(m K) of tunnelling, which was calculated again with the walls' scattering added to the modes' widths. The values by axis within one grain include tunnelling.", "Tunnelling isn't calculated again for the mean values without four-phonon scattering and with one isotope of each element, but is held at 0.96 W/(m K).", "By the fitted force constants, the lowest optical mode at Γ is 144 cm⁻¹, moving the atoms mostly perpendicular to c, with 100% of its kinetic energy on O (66% on O2 and 34% on O1); and the lowest mode of the waves that double the cell, at Z, is 101 cm⁻¹, moving the atoms mostly perpendicular to c, with 44% of its kinetic energy on Mn, 29% on O (19% on O2) and 28% on V. A mode can be low because its atoms are heavy, so these shares needn't show which atom is held most loosely.", "A separate calculation of its harmonic spectrum, by frozen waves, found no imaginary mode at its own wavevectors.", "The remaining notes are on the crystal's structure and ground state.", "The gap depends on the magnetic order: on the k-points of the final runs in r²SCAN+U, an order with opposed spins at +15.6 meV per Mn or V atom has a gap about 0.4 eV wider than the given order's."]}, "run_times": {"this_property": ["Drawing of randomly displaced supercells: 3 s on 4 vCPUs (AMD EPYC).", "r²SCAN+U single point, 70 runs (spin-polarised): from 56 s (54 atoms, 36 k-points) to 6.0 min (90 atoms, 4×4×4 k-mesh) on 16 vCPUs, summing to 2.8 h.", "phono3py and FourPhonon, phonon Boltzmann transport with three-phonon scattering and randomly sampled four-phonon processes, after a fit of force constants to given forces (18 atoms, 405 three-phonon q-points): 2.3 min on 16 vCPUs (AMD EPYC).", "Together these used 45 vCPU-hours."]}}